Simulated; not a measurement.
{"formula": "RbF", "space_group": "Fm-3m", "property": "the electronic and static permittivities, Born charges and optical vibrations at Γ", "method": {"name": "the dielectric response, starting from the crystal as relaxed in PBE+D3", "program": "our DFT code", "run_in": "PBE+D3", "as_run": ["Our DFT code calculated the response to a field and the vibrations at Γ by perturbation theory in PBE+D3, for the relaxed crystal."], "by_quantity": ["birefringence: PBE+D3, of the electrons alone, at long wavelengths; in size", "refractive index: PBE+D3, of the electrons alone, at long wavelengths"], "in_general": "Perturbation theory gives the electronic permittivity and, except in most magnets, the Born charges. Where it can't take the ground state's functional, another stands in. Harmonic vibrations give the ions' part. Against measurements, r²SCAN's electronic permittivity was typically 5% off (HSE06's 2%), at worst 31% high or 66% low, and the top frequency 3%. Across 120 crystals, r²SCAN's static permittivity was typically 4% off below 20, and 21% above. Our DFT code gives the electrons' response and force constants. A repeat uses VASP. Our own scripts take slopes where runs give only forces or Berry phases, impose symmetry and sum rules, find the modes, and apply Gonze and Lee's formulas."}, "notes": ["Our DFT code calculated the response to a field and the vibrations at Γ by perturbation theory in PBE+D3, for the relaxed crystal."], "values": {"electronic_permittivity": 2.09, "static_permittivity": 6.8, "refractive_index": 1.447, "birefringence": 0, "lowest_optical_vibration_at_Γ_in_cm⁻¹": 146, "highest_vibration_at_Γ_without_the_longitudinal_shift_in_cm⁻¹": 146, "highest_vibration_at_Γ_with_the_longitudinal_shift_in_cm⁻¹": 263}, "structure": {"cell": {"a": 5.671}, "sites": [["Rb", "4a", 0, 0, 0], ["F", "4b", 0.5, 0.5, 0.5]], "relaxed_in": "PBE+D3", "starting_structure": "a measured one from the Crystallography Open Database"}, "notes_on_the_results": {"notes": ["Electronic permittivity ε∞, with the ions held: 2.09. Well below the gap and above the vibrations, the mean gives a refractive index of 1.447.", "Born charges in e, as means over directions: Rb +1.20, F −1.20.", "Static permittivity, with the ions free and the cell held: 6.75. The ions' part comes from the vibration at 146 cm⁻¹, whose kinetic energy is 82% F and 18% Rb.", "Optical vibrations at Γ, without the longitudinal shift, in cm⁻¹: 146* (×3). Those marked * are infrared-active. With the field that a long polar wave brings, the highest frequency in any direction is 263 cm⁻¹."]}, "run_times": {"this_calculation": ["Our DFT code, PBE+D3 DFPT Γ-point phonons, permittivity and Born charges with their ground state (2 atoms, 6×6×6 k-mesh): 4 s on 4 vCPUs (AMD EPYC)."]}}